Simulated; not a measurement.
{"formula": "PrSbTe", "space_group": "P4/nmm", "property": "orbital make-up of the electronic states", "method": {"name": "r²SCAN+rVV10, with Löwdin's projections of the states", "program": "our DFT code", "known_error": "In our tests on 61 crystals, our DFT code and VASP agreed within 0.05 eV on a centre and 1 point on a share nine times in ten, but another choice of orbitals often changes a share by 10 to 60% of itself, and typically moves a centre by 0.1 eV, or by 0.3 for an early metal's d and 0.7 for a metal's p."}, "notes": ["Our DFT code projects the states on free atoms' orbitals, made orthogonal by Löwdin's method, and our own script averages over energy, so counts and shares are approximate.", "A shell's centre is the mean energy of the middle 80% of its filled states, over all its element's atoms, and its marks are the means around their 10% and 90% points. Its count includes its share of the bonds, so a formally empty shell has one too.", "Energies are from the Fermi level, and states are counted down to −17 eV. A shell may have gaps between its marks, so its centre is a mean and needn't be a level. Weight in a distant band can pull a mark far out, and the centre too.", "Densities of states are of both spins, and are converged to about 5%, except beside narrow peaks and in dips. Those at the Fermi level are averaged over about 0.1 eV, so beside a steep edge they take in its tail.", "The rest of the states lies in shells that aren't named, such as most elements' outer s, or in no orbital, as between the atoms. Most metals' empty p shells aren't projected on, so their neighbours' counts and shares take in part of that weight.", "The d shell of Pr is wide enough to take in part of the neighbours' states, so its weight in the filled states and at the Fermi level can be too high.", "These states are calculated without spin–orbit coupling, which would split Sb 5p and Te 5p.", "The remaining notes are on the crystal's structure and ground state.", "Pr is calculated as trivalent, with its 4f electrons held in the core, so their moment and levels are left out. Its PAW file is pslibrary's, regenerated with an added f projector that was set by agreement with VASP.", "The ground state's values with spin–orbit coupling are our DFT code's without it, plus the changes that VASP finds in r²SCAN, since our DFT code can't add it with our PAW files that hold 4f electrons in the core."], "caution": "Some of these results are doubtful; see the notes after them.", "structure": {"origin_choice": 2, "cell": {"a": 4.341, "c": 9.627}, "sites": [["Pr", "2c", 0.25, 0.25, 0.2758], ["Sb", "2a", 0.75, 0.25, 0], ["Te", "2c", 0.25, 0.25, 0.6233]], "relaxed_in": "r²SCAN+rVV10", "starting_structure": "a calculated one from the Materials Project"}, "values": {"filled_shells": {"Pr 5d": {"electrons_per_atom": 2.1, "centre_eV": null, "lower_mark_eV": null, "upper_mark_eV": -0.8}, "Sb 5s": {"electrons_per_atom": 1.7, "centre_eV": -9.06, "lower_mark_eV": -11.1, "upper_mark_eV": -4.5}, "Sb 5p": {"electrons_per_atom": 3.3, "centre_eV": -2.58, "lower_mark_eV": null, "upper_mark_eV": -0.7}, "Te 5s": {"electrons_per_atom": 1.7, "centre_eV": -10.56, "lower_mark_eV": -11.0, "upper_mark_eV": -9.9}, "Te 5p": {"electrons_per_atom": 4.5, "centre_eV": -2.16, "lower_mark_eV": -3.7, "upper_mark_eV": -0.7}}, "states_at_the_fermi_level_per_eV_per_atom": 0.18, "mean_states_per_eV_per_atom_in_ranges_from_the_fermi_level": {"−1.5 to 0 eV": 0.65, "−0.3 to 0 eV": 0.3, "0 to 0.3 eV": 0.08, "0 to 1.5 eV": 0.15}, "shares_at_the_fermi_level_percent": {"Te 5p": 49, "Sb 5p": 33, "Pr 5d": 9, "Sb 5s": 5, "Te 5s": 1, "the rest": 4}, "states_at_the_fermi_level_per_eV_per_atom_of_its_element": {"Pr 5d": 0.052, "Sb 5s": 0.025, "Sb 5p": 0.18, "Te 5s": 0.006, "Te 5p": 0.27}}, "ground_state": {"method": "r²SCAN+rVV10", "program": "our DFT code", "energy_above_hull_meV_per_atom": 0, "magnetic_order_without_4f_moments": "none"}, "notes_on_the_results": {"notes": ["Part of Pr 5d lies far down, among the s bands, which pull its lower mark down to −8.3 eV, and can pull its centre too, which comes out at −2.48 eV, so neither is given as a value.", "Part of Sb 5p lies far down, among the s bands, which pull its lower mark down to −6.4 eV, so that isn't given as a value.", "Averaged over about 0.1 eV, the curve that gives the ranges' means has 0.103 at its own Fermi level, so the figures at the Fermi level depend much on how the states are smeared and sampled.", "Within 1.5 eV of the Fermi level the density of states, per eV and atom and averaged over about 0.1 eV, is highest (0.98) at the lower end of that range. Within 1.5 eV of the Fermi level it is lowest (0.062) at +0.10 eV."]}, "run_times": {"this_property": ["Our DFT code, r²SCAN+rVV10 single point with density of states (6 atoms, 147 k-points, 1,575-point k-mesh for the density of states): 10 s on 16 vCPUs (AMD EPYC)."]}}